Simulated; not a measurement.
{"formula": "FeGa2S4", "space_group": "I-4", "property": "relaxed structure and formation energy", "method": {"name": "r²SCAN", "program": "dft", "known_error": "On compounds other than oxides and halides in our tests, it missed measured formation enthalpies by 0.06 eV per atom and volumes by 1.6% on average. Its competing phases and elements may have used any of our builds. Put on one zero, their energies agreed within 0.13 meV per atom in nine of ten, but about one magnetic run in fifty ended in another state."}, "notes": ["A learned potential took the relaxation's first steps, and DFT finished it. No distortion of lower symmetry was looked for, except any that an order of spins or orbitals brings, so the crystal may be unstable against one.", "The hull is built from a list of measured and predicted phases of these elements, in the same method. Most of those were relaxed by a learned potential and then loosely by DFT, which in a few left the potential's cell as it was.", "In our tests the cohesive energies of 22 transition metals missed by 0.4 eV per atom on average, and a compound carries its elements' errors in proportion.", "A label such as Ga1 counts that element's sites, in the structure's order.", "Its gap is called direct or indirect in the zone of the magnetic cell, which is twice as large as the crystal's primitive cell and folds its bands.", "r²SCAN can choose the wrong magnetic order, or give one to a crystal that really has none."], "caution": "Some of these results are doubtful; see the notes after them.", "structure": {"cell": {"a": 5.389, "c": 10.209}, "sites": [["Fe", "2a", 0, 0, 0], ["Ga", "2b", 0, 0, 0.5], ["Ga", "2c", 0, 0.5, 0.25], ["S", "8g", 0.252, 0.2553, 0.8716]], "relaxed_in": "r²SCAN", "before_relaxation": {"source": "a calculated one from the Alexandria database", "space_group": "I-4", "cell": {"a": 5.367, "c": 10.431}, "sites": [["Fe", "2a", 0, 0, 0], ["Ga", "2b", 0, 0, 0.5], ["Ga", "2c", 0, 0.5, 0.25], ["S", "8g", 0.2458, 0.2533, 0.8725]]}}, "values": {"formation_energy_eV_per_atom": -0.744, "energy_above_hull_meV_per_atom": 9, "cohesive_energy_eV_per_atom": 3.91, "band_gap_eV": 0.65, "gap_is_direct": false, "least_direct_gap_eV": 0.71, "density_g_per_cm3": 3.62, "volume_Å3_per_atom": 21.18, "magnetic_order": "antiferromagnetic", "kind_of_order_is_decided_in_this_method": true, "net_moment_μB_per_formula_unit": 0.0, "dimensions_of_bonding": 3, "is_polar": false, "nearest_neighbours_Å": {"Ga–S": 2.28, "Fe–S": 2.34}, "neighbours": {"Fe": "4 S at 2.34 Å [FeS₄ tetrahedron]", "Ga1": "4 S at 2.29 Å [GaS₄ tetrahedron]", "Ga2": "4 S at 2.28 Å [GaS₄ tetrahedron, angles 107 to 114°]", "S": "2 Ga at 2.28 and 2.29 Å and 1 Fe at 2.34 Å"}, "shortest_distances_of_other_pairs_Å": {"Fe–Ga": 3.71, "Ga–Ga": 3.71}, "lowest_mixture_of_other_formulas": [{"formula": "Ga2S3", "space_group": "Cc", "share_of_atoms": 0.714, "formation_energy_eV_per_atom": -0.813, "structure_is_from": "the Materials Project"}, {"formula": "FeS", "space_group": "P4/nmm", "share_of_atoms": 0.286, "formation_energy_eV_per_atom": -0.55, "structure_is_from": "the Materials Project"}], "energy_above_that_mixture_meV_per_atom": -6}, "measured": ["Measured on Ga2FeS4 (P-3m1): volume 19.91 Å³/atom (diffraction)."], "notes_on_the_results": {"notes": ["Through its 4 S, Fe shares corners with 8 Ga. Through its 4 S, each Ga shares corners with 4 Fe and 4 Ga (Ga–S–Ga 108°).", "The formation energy is relative to ferromagnetic bcc Fe, α-Ga and orthorhombic S₈.", "The crystal lies 9 meV per atom above another structure of this formula, one from our own calculations in space group P-42m. That structure has a formation energy of −0.753 eV per atom and 20.9 Å³ per atom, and is listed with 7 atoms in its primitive cell. On its own mesh of k-points, that structure's gap is 0.8 eV in r²SCAN (a full calculation may find another magnetic order, and a gap that differs by about 1 eV).", "Another structure of this formula, a measured one (COD 1524268) in space group P-3m1, lies 22 meV per atom above the crystal.", "The relaxed crystal is itself among the listed phases, one built by analogy with a form of MnGa₂S₄.", "Without a U, the gap in r²SCAN of a compound with moments on an open d shell can be several times too narrow."]}, "run_times": {"relaxation_and_ground_state": ["The learned potential PET-OMat, first guess at the structure, which DFT may not use (7 atoms): 10 s on 4 vCPUs (AMD EPYC).", "r²SCAN single point, 7 runs: from 5 s (7 atoms, 128 k-points, light settings) to 20 s (14 atoms, 64 k-points, spin-polarised, light settings) on 4 vCPUs (AMD EPYC), summing to 91 s.", "r²SCAN single point, 2 runs (14 atoms, spin-polarised): 9 s (64 k-points, light settings) and 16 s (128 k-points) on 16 vCPUs (AMD EPYC).", "r²SCAN relaxation (7 atoms, 128 k-points, spin-polarised, 6 steps): 9 s on 16 vCPUs (AMD EPYC).", "r²SCAN single point with band energies, 3 runs (14 atoms, 128 k-points, spin-polarised): from 23 s (bands at 54 k-points) to 40 s (bands at 144 k-points) on 16 vCPUs (AMD EPYC), summing to 88 s.", "Together these used 39 vCPU-minutes."]}}